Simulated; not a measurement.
{"formula": "CsSrVF6", "space_group": "Imma", "property": "magnetic ordering temperature, exchange couplings and magnons", "method": {"name": "r²SCAN+U (U = 1 eV on V) fit to collinear orders' energies, with a classical Monte Carlo", "program": "The DFT code and UppASD 6.0.2", "known_error": "On oxides and fluorides with a U it was mostly too low, and came within a quarter of the measured ordering temperature for 7 of 9 in our first test but only 1 of 11 in a second, where it gave 0.1 to 2 times the measured one, and it was far too high for a ferromagnetic iodide."}, "notes": ["These values belong to the calculated collinear order, which may well not be the real one, and another order would have others.", "The couplings are from the energies of collinear orders, with the relaxed crystal held. 13 runs were made, in cells of up to 36 atoms. The k-meshes have 16 to 27 points.", "The magnons are from linear spin-wave theory without anisotropy.", "The Curie–Weiss temperature is much rougher than an ordering temperature, and can have the wrong sign where couplings compete.", "A coupling's neighbours are the number of such pairs that an atom of its first site has, on average.", "With the same couplings, quantum spins S would have mean-field and Curie–Weiss temperatures (S + 1)/S times as large as these classical ones.", "With a U the couplings and magnons may still be too strong. Classical spins order too low, which can hide that in the temperature.", "The remaining notes are on the crystal's structure and ground state.", "In our tests on five chlorides and bromides, the gap in r²SCAN with a U was up to 1.5 eV too narrow. We have tested no fluoride, whose gap may be several eV too narrow.", "r²SCAN+U can choose the wrong magnetic order, or give one to a crystal that really has none."], "caution": "Some of these results are doubtful; see the notes after them.", "structure": {"cell": {"a": 7.609, "b": 8.053, "c": 10.357}, "sites": [["Cs", "4e", 0, 0.25, 0.5994], ["Sr", "4a", 0, 0, 0], ["V", "4c", 0.25, 0.25, 0.25], ["F", "4e", 0, 0.25, 0.1874], ["F", "4e", 0, 0.25, 0.8833], ["F", "16j", 0.2216, 0.0819, 0.3787]], "relaxed_in": "r²SCAN+U (U = 1 eV on V)", "starting_structure": "a calculated one from the Alexandria database"}, "values": {"neel_temperature_K": null, "mean_field_temperature_K": 3.9, "curie_weiss_temperature_K": -4.0, "model_keeps_the_order": true, "magnon_bandwidth_meV": 1.0, "fastest_magnon_speed_km_per_s": 0.57, "slowest_magnon_speed_km_per_s": 0.1, "mean_spins_with_what_they_induce_μB": {"V": 2.0}, "chief_couplings": [{"pair": "V–V", "distance_Å": 3.8, "neighbours": 2, "spins": "opposed", "J_meV": -0.48}, {"pair": "V–V", "distance_Å": 6.56, "neighbours": 4, "spins": "opposed", "J_meV": -0.01}, {"pair": "V–V", "distance_Å": 7.58, "neighbours": 4, "spins": "parallel", "J_meV": -0.01}, {"pair": "V–V", "distance_Å": 7.61, "neighbours": 2, "spins": "parallel", "J_meV": 0.0}]}, "ground_state": {"method": "r²SCAN+U", "program": "dft", "energy_above_hull_meV_per_atom": 18, "magnetic_order": "antiferromagnetic"}, "notes_on_the_results": {"notes": ["They are fitted to E = −Σ J e·e over pairs of unit vectors, so a positive J favours parallel spins. There are 5 couplings, out to 7.6 Å, which take in those of longer bonds. Of the couplings, 1 is too small to tell from none, and taken as none. The fit misses the energies by 0.00 meV per spin, where those energies span 1.0 meV per spin.", "All of one atom's couplings add up to: V +1.00 meV. In such a sum each counts as positive where it favours this order. In the model, parallel spins lie 1.0 meV per spin above this order, with the structure held.", "In the model this order is stable against every small turn, so no spiral, canting or other order lies lower.", "In a classical Monte Carlo (UppASD) it orders at 0.84 K, against 3.9 K in mean field. Its couplings of over a twentieth of the strongest join the spins only into chains. The Monte Carlo's figure then rests on what little holds the order together, and on the shape of the sample that was simulated, so it isn't given as a value. Whether and where the real crystal orders would also depend on quantum fluctuations and on the anisotropy, which is left out."]}, "run_times": {"this_property": ["r²SCAN+U single point, 2 runs (18 atoms, 3×3×3 k-mesh, spin-polarised): 20 to 21 s each on 4 vCPUs (Intel Xeon).", "r²SCAN+U single point, 11 runs (36 atoms, spin-polarised): from 17 s to 42 s (both of those: 18 k-points) on 16 vCPUs (Intel Xeon), summing to 5.4 min.", "UppASD, classical Heisenberg Monte Carlo temperature scan with the model's ground state and spin waves (2 spins and 12 couplings per cell, supercells of some thousands of spins): 20 s on 16 vCPUs (AMD EPYC).", "Together these used 94 vCPU-minutes."]}}